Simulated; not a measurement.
{"material": "amorphous Ta₀.₈Hf₀.₂O₂.₀₆N₀.₂₃ on 4H-SiC", "family": "amorphous insulators on GaN and silicon carbide", "design": {"channel": "4H-SiC", "host": "Ta", "guest": "Hf", "share": 0.2, "nitrogen": 0.1}, "what": "one periodic stack of amorphous Ta₀.₈Hf₀.₂O₂.₀₆N₀.₂₃ and 4H-SiC(0001), with two interfaces", "formula": "Hf6Ta24C120H24N8O72Si120", "method": "Quenched from the melt with the learned potential PET-MAD, and partly relaxed in r²SCAN with the channel's inner planes held. The barriers use this stack's line-up, HSE06 edges for the channel, and dielectric-dependent PBE0 edges for the vibrating glass. The channel is two mirrored halves, whose backs are capped with hydrogen and face each other across a gap.", "check_against_measurements": {"summary": "Barriers for holes were compared with 18 photoemission values from three groups, mostly of simple oxides on GaN. A change of insulator within one group's values was 0.63 eV off, against 1.03 eV for predicting no change, but among the metal oxides alone it was hardly better than predicting no change. Barriers for electrons failed the same check (1.6 eV off, no better than no change), and oxynitrides, the interface's own dipole and the other properties are unchecked.", "properties": {"barrier for holes": {"bar": "missed, with an error in a change of 0.63 eV, where 0.5 was allowed and predicting no change gives 1.03", "least_change_taken_as_resolved": "0.65 eV"}}, "failed": {"barrier for electrons": "an error in a change of 1.63 eV, against a bar of 0.50 and 1.60 for predicting no change"}}, "known_limit": "Against 12 measured cases on GaN and SiC, ten of this method's conduction edges were within about 0.8 eV, as often high as low. MgO's was about 3 eV too low, and that of an oxide of Al and Ti 1.5 eV too high. So a change in the barrier for electrons between insulators was no better than predicting none.", "caveats": ["By our own rule, a cell is partly crystallised if its cations' strongest Bragg peak is over half a perfect crystal's. Glassy ones have 0.15 to 0.4 of it, and some lie between.", "The hybrid's gaps of these glasses can miss those of real films by about 2 eV either way. Silica's is 9.9 eV against a measured 8.9 (Afanas'ev and Stesmans, 2000), and MgO's barriers on GaN are 2.3 eV for holes and 0.1 for electrons, against a measured 1.2 and 2.8 (Supardan and colleagues, 2019)."], "quench_ps": 13.8, "partly_crystallised": false, "strongest_bragg_peak_of_the_cations": 0.232, "barriers_ev": {"electrons": 0.325, "holes": 1.598}, "r2scan_gap_at_one_k_point_ev": 2.188, "largest_force_left_ev_angstrom": 0.097, "structure_from_learned_potential": {"lattice_angstrom": [[9.228, 5.328, 0.0], [-9.228, 5.328, 0.0], [0.0, 0.0, 44.963]], "sites_fractional": [["Si", 1.0, 0.5081, 0.6093], ["Si", 0.1702, 0.8395, 0.6102], ["Si", 0.9951, 0.0006, 0.6132], ["Si", 0.1635, 0.3406, 0.6103], ["Si", 0.3344, 0.6727, 0.6084], ["Si", 0.3335, 0.1736, 0.6111], ["Si", 0.4996, 0.5093, 0.6103], ["Si", 0.6654, 0.8372, 0.6094], ["Si", 0.4978, 0.004, 0.6096], ["Si", 0.6687, 0.342, 0.6103], ["Si", 0.8274, 0.6695, 0.6082], ["Si", 0.8314, 0.1713, 0.6092], ["C", 0.1679, 0.6724, 0.5951], ["C", 0.3332, 0.0073, 0.5956], ["C", 0.1628, 0.1689, 0.598], ["C", 0.3318, 0.5038, 0.5954], ["C", 0.5005, 0.8385, 0.595], ["C", 0.4999, 0.3399, 0.597], ["C", 0.664, 0.6717, 0.5944], ["C", 0.8335, 0.0034, 0.5964], ["C", 0.6649, 0.1718, 0.5963], ["C", 0.833, 0.5052, 0.5947], ["C", 0.9999, 0.8381, 0.5974], ["C", 0.9973, 0.3385, 0.5952], ["Si", 0.1668, 0.6676, 0.5534], ["Si", 0.3333, 0.0015, 0.5538], ["Si", 0.1654, 0.1663, 0.5547], ["Si", 0.333, 0.5004, 0.5536], ["Si", 0.5001, 0.8341, 0.5534], ["Si", 0.5, 0.3345, 0.5543], ["Si", 0.6658, 0.6672, 0.5532], ["Si", 0.8339, 0.0004, 0.554], ["Si", 0.6663, 0.1677, 0.5539], ["Si", 0.8332, 0.5005, 0.5533], ["Si", 0.0003, 0.8349, 0.5543], ["Si", 0.9996, 0.3343, 0.5536], ["C", 0.1667, 0.5, 0.5396], ["C", 0.3333, 0.8333, 0.5396], ["C", 0.1667, 1.0, 0.5396], ["C", 0.3333, 0.3333, 0.5396], ["C", 0.5, 0.6667, 0.5396], ["C", 0.5, 0.1667, 0.5396], ["C", 0.6667, 0.5, 0.5396], ["C", 0.8333, 0.8333, 0.5396], ["C", 0.6667, 1.0, 0.5396], ["C", 0.8333, 0.3333, 0.5396], ["C", 0.0, 0.6667, 0.5396], ["C", 0.0, 0.1667, 0.5396], ["Si", 0.1667, 0.5, 0.4975], ["Si", 0.3333, 0.8333, 0.4975], ["Si", 0.1667, 1.0, 0.4975], ["Si", 0.3333, 0.3333, 0.4975], ["Si", 0.5, 0.6667, 0.4975], ["Si", 0.5, 0.1667, 0.4975], ["Si", 0.6667, 0.5, 0.4975], ["Si", 0.8333, 0.8333, 0.4975], ["Si", 0.6667, 1.0, 0.4975], ["Si", 0.8333, 0.3333, 0.4975], ["Si", 0.0, 0.6667, 0.4975], ["Si", 0.0, 0.1667, 0.4975], ["C", 0.1667, 0.6667, 0.4835], ["C", 0.3333, 0.0, 0.4835], ["C", 0.1667, 0.1667, 0.4835], ["C", 0.3333, 0.5, 0.4835], ["C", 0.5, 0.8333, 0.4835], ["C", 0.5, 0.3333, 0.4835], ["C", 0.6667, 0.6667, 0.4835], ["C", 0.8333, 0.0, 0.4835], ["C", 0.6667, 0.1667, 0.4835], ["C", 0.8333, 0.5, 0.4835], ["C", 0.0, 0.8333, 0.4835], ["C", 0.0, 0.3333, 0.4835], ["Si", 0.1667, 0.6667, 0.4415], ["Si", 0.3333, 0.0, 0.4415], ["Si", 0.1667, 0.1667, 0.4415], ["Si", 0.3333, 0.5, 0.4415], ["Si", 0.5, 0.8333, 0.4415], ["Si", 0.5, 0.3333, 0.4415], ["Si", 0.6667, 0.6667, 0.4415], ["Si", 0.8333, 0.0, 0.4415], ["Si", 0.6667, 0.1667, 0.4415], ["Si", 0.8333, 0.5, 0.4415], ["Si", 0.0, 0.8333, 0.4415], ["Si", 0.0, 0.3333, 0.4415], ["C", 1.0, 0.5, 0.4276], ["C", 0.1667, 0.8333, 0.4276], ["C", 0.0, 0.0, 0.4276], ["C", 0.1667, 0.3333, 0.4276], ["C", 0.3333, 0.6667, 0.4276], ["C", 0.3333, 0.1667, 0.4276], ["C", 0.5, 0.5, 0.4276], ["C", 0.6667, 0.8333, 0.4276], ["C", 0.5, 1.0, 0.4276], ["C", 0.6667, 0.3333, 0.4276], ["C", 0.8333, 0.6667, 0.4276], ["C", 0.8333, 0.1667, 0.4276], ["Si", 1.0, 0.5, 0.3855], ["Si", 0.1667, 0.8333, 0.3855], ["Si", 0.0, 0.0, 0.3855], ["Si", 0.1667, 0.3333, 0.3855], ["Si", 0.3333, 0.6667, 0.3855], ["Si", 0.3333, 0.1667, 0.3855], ["Si", 0.5, 0.5, 0.3855], ["Si", 0.6667, 0.8333, 0.3855], ["Si", 0.5, 1.0, 0.3855], ["Si", 0.6667, 0.3333, 0.3855], ["Si", 0.8333, 0.6667, 0.3855], ["Si", 0.8333, 0.1667, 0.3855], ["C", 0.1667, 0.6667, 0.3715], ["C", 0.3333, 0.0, 0.3715], ["C", 0.1667, 0.1667, 0.3715], ["C", 0.3333, 0.5, 0.3715], ["C", 0.5, 0.8333, 0.3715], ["C", 0.5, 0.3333, 0.3715], ["C", 0.6667, 0.6667, 0.3715], ["C", 0.8333, 0.0, 0.3715], ["C", 0.6667, 0.1667, 0.3715], ["C", 0.8333, 0.5, 0.3715], ["C", 0.0, 0.8333, 0.3715], ["C", 0.0, 0.3333, 0.3715], ["H", 0.1667, 0.6667, 0.3477], ["H", 0.3333, 0.0, 0.3477], ["H", 0.1667, 0.1667, 0.3477], ["H", 0.3333, 0.5, 0.3477], ["H", 0.5, 0.8333, 0.3477], ["H", 0.5, 0.3333, 0.3477], ["H", 0.6667, 0.6667, 0.3477], ["H", 0.8333, 0.0, 0.3477], ["H", 0.6667, 0.1667, 0.3477], ["H", 0.8333, 0.5, 0.3477], ["H", 0.0, 0.8333, 0.3477], ["H", 0.0, 0.3333, 0.3477], ["Si", 0.0014, 0.4955, 0.9974], ["Si", 0.1668, 0.8388, 0.9984], ["Si", 1.0, 0.0005, 0.0005], ["Si", 0.1672, 0.3327, 0.9999], ["Si", 0.3336, 0.6689, 0.0005], ["Si", 0.3376, 0.168, 0.0026], ["Si", 0.501, 0.4984, 0.0006], ["Si", 0.664, 0.8296, 0.0004], ["Si", 0.503, 0.0001, 0.0011], ["Si", 0.6665, 0.3321, 0.0008], ["Si", 0.831, 0.6689, 0.9989], ["Si", 0.835, 0.1675, 0.0012], ["C", 0.1643, 0.6675, 0.012], ["C", 0.3354, 0.9991, 0.0143], ["C", 0.1681, 0.1671, 0.0144], ["C", 0.3339, 0.5006, 0.0133], ["C", 0.5005, 0.8335, 0.0146], ["C", 0.5021, 0.3346, 0.0153], ["C", 0.6656, 0.6654, 0.0145], ["C", 0.8318, 0.9983, 0.0135], ["C", 0.668, 0.1666, 0.0148], ["C", 0.8359, 0.5015, 0.0118], ["C", 0.9989, 0.8329, 0.0136], ["C", 0.0017, 0.3332, 0.0143], ["Si", 0.1655, 0.6667, 0.0551], ["Si", 0.3335, 0.9993, 0.0562], ["Si", 0.1666, 0.1669, 0.0562], ["Si", 0.3334, 0.5001, 0.0558], ["Si", 0.5001, 0.8334, 0.0564], ["Si", 0.5006, 0.3339, 0.0566], ["Si", 0.6666, 0.6665, 0.0562], ["Si", 0.8329, 0.9995, 0.0559], ["Si", 0.6668, 0.1666, 0.0564], ["Si", 0.8344, 0.5007, 0.0551], ["Si", 0.9997, 0.8328, 0.0557], ["Si", 0.0004, 0.3337, 0.056], ["C", 0.1667, 0.5, 0.0699], ["C", 0.3333, 0.8333, 0.0699], ["C", 0.1667, 1.0, 0.0699], ["C", 0.3333, 0.3333, 0.0699], ["C", 0.5, 0.6667, 0.0699], ["C", 0.5, 0.1667, 0.0699], ["C", 0.6667, 0.5, 0.0699], ["C", 0.8333, 0.8333, 0.0699], ["C", 0.6667, 1.0, 0.0699], ["C", 0.8333, 0.3333, 0.0699], ["C", 0.0, 0.6667, 0.0699], ["C", 0.0, 0.1667, 0.0699], ["Si", 0.1667, 0.5, 0.112], ["Si", 0.3333, 0.8333, 0.112], ["Si", 0.1667, 1.0, 0.112], ["Si", 0.3333, 0.3333, 0.112], ["Si", 0.5, 0.6667, 0.112], ["Si", 0.5, 0.1667, 0.112], ["Si", 0.6667, 0.5, 0.112], ["Si", 0.8333, 0.8333, 0.112], ["Si", 0.6667, 1.0, 0.112], ["Si", 0.8333, 0.3333, 0.112], ["Si", 0.0, 0.6667, 0.112], ["Si", 0.0, 0.1667, 0.112], ["C", 0.1667, 0.6667, 0.126], ["C", 0.3333, 0.0, 0.126], ["C", 0.1667, 0.1667, 0.126], ["C", 0.3333, 0.5, 0.126], ["C", 0.5, 0.8333, 0.126], ["C", 0.5, 0.3333, 0.126], ["C", 0.6667, 0.6667, 0.126], ["C", 0.8333, 0.0, 0.126], ["C", 0.6667, 0.1667, 0.126], ["C", 0.8333, 0.5, 0.126], ["C", 0.0, 0.8333, 0.126], ["C", 0.0, 0.3333, 0.126], ["Si", 0.1667, 0.6667, 0.168], ["Si", 0.3333, 0.0, 0.168], ["Si", 0.1667, 0.1667, 0.168], ["Si", 0.3333, 0.5, 0.168], ["Si", 0.5, 0.8333, 0.168], ["Si", 0.5, 0.3333, 0.168], ["Si", 0.6667, 0.6667, 0.168], ["Si", 0.8333, 0.0, 0.168], ["Si", 0.6667, 0.1667, 0.168], ["Si", 0.8333, 0.5, 0.168], ["Si", 0.0, 0.8333, 0.168], ["Si", 0.0, 0.3333, 0.168], ["C", 1.0, 0.5, 0.1819], ["C", 0.1667, 0.8333, 0.1819], ["C", 0.0, 0.0, 0.1819], ["C", 0.1667, 0.3333, 0.1819], ["C", 0.3333, 0.6667, 0.1819], ["C", 0.3333, 0.1667, 0.1819], ["C", 0.5, 0.5, 0.1819], ["C", 0.6667, 0.8333, 0.1819], ["C", 0.5, 1.0, 0.1819], ["C", 0.6667, 0.3333, 0.1819], ["C", 0.8333, 0.6667, 0.1819], ["C", 0.8333, 0.1667, 0.1819], ["Si", 1.0, 0.5, 0.224], ["Si", 0.1667, 0.8333, 0.224], ["Si", 0.0, 0.0, 0.224], ["Si", 0.1667, 0.3333, 0.224], ["Si", 0.3333, 0.6667, 0.224], ["Si", 0.3333, 0.1667, 0.224], ["Si", 0.5, 0.5, 0.224], ["Si", 0.6667, 0.8333, 0.224], ["Si", 0.5, 1.0, 0.224], ["Si", 0.6667, 0.3333, 0.224], ["Si", 0.8333, 0.6667, 0.224], ["Si", 0.8333, 0.1667, 0.224], ["C", 0.1667, 0.6667, 0.238], ["C", 0.3333, 0.0, 0.238], ["C", 0.1667, 0.1667, 0.238], ["C", 0.3333, 0.5, 0.238], ["C", 0.5, 0.8333, 0.238], ["C", 0.5, 0.3333, 0.238], ["C", 0.6667, 0.6667, 0.238], ["C", 0.8333, 0.0, 0.238], ["C", 0.6667, 0.1667, 0.238], ["C", 0.8333, 0.5, 0.238], ["C", 0.0, 0.8333, 0.238], ["C", 0.0, 0.3333, 0.238], ["H", 0.1667, 0.6667, 0.2618], ["H", 0.3333, 0.0, 0.2618], ["H", 0.1667, 0.1667, 0.2618], ["H", 0.3333, 0.5, 0.2618], ["H", 0.5, 0.8333, 0.2618], ["H", 0.5, 0.3333, 0.2618], ["H", 0.6667, 0.6667, 0.2618], ["H", 0.8333, 0.0, 0.2618], ["H", 0.6667, 0.1667, 0.2618], ["H", 0.8333, 0.5, 0.2618], ["H", 0.0, 0.8333, 0.2618], ["H", 0.0, 0.3333, 0.2618], ["O", 0.6109, 0.764, 0.8398], ["O", 0.1735, 0.8742, 0.9628], ["Ta", 0.5074, 0.335, 0.9358], ["Ta", 0.0367, 0.3428, 0.9332], ["Ta", 0.982, 0.1992, 0.6732], ["Hf", 0.2471, 0.173, 0.8738], ["O", 0.1388, 0.0895, 0.8348], ["Ta", 0.6028, 0.7194, 0.7456], ["O", 0.6394, 0.9864, 0.9163], ["O", 0.1311, 0.4595, 0.9023], ["O", 0.4153, 0.5615, 0.7573], ["Ta", 0.8829, 0.8589, 0.6904], ["O", 0.8783, 0.6186, 0.8139], ["O", 0.0076, 0.4709, 0.9611], ["O", 0.477, 0.8676, 0.7966], ["O", 0.834, 0.1671, 0.6454], ["O", 0.7695, 0.6428, 0.86], ["O", 0.0098, 0.4919, 0.8389], ["N", 0.8842, 0.0587, 0.7058], ["O", 0.162, 0.3331, 0.9634], ["Ta", 0.9879, 0.0967, 0.8185], ["O", 0.5087, 0.4882, 0.964], ["O", 0.6824, 0.1431, 0.8079], ["N", 0.0723, 0.3341, 0.75], ["O", 0.4267, 0.1874, 0.863], ["N", 0.6849, 0.6552, 0.7738], ["O", 0.4866, 0.8345, 0.692], ["O", 0.338, 0.5713, 0.8216], ["O", 0.6736, 0.9125, 0.7572], ["O", 0.3371, 0.1846, 0.6477], ["Hf", 0.0808, 0.704, 0.793], ["O", 0.3404, 0.6809, 0.6453], ["O", 0.3458, 0.5448, 0.6933], ["Hf", 0.8387, 0.0456, 0.8961], ["O", 0.8112, 0.6808, 0.9627], ["O", 0.6891, 0.3675, 0.6464], ["Hf", 0.1814, 0.4746, 0.8544], ["O", 0.0317, 0.1607, 0.914], ["O", 0.5014, 0.536, 0.6461], ["N", 0.676, 0.7271, 0.7049], ["O", 0.7598, 0.2089, 0.7502], ["O", 0.1538, 0.9632, 0.8959], ["O", 0.4555, 0.0252, 0.7511], ["Ta", 0.3408, 0.8734, 0.6753], ["O", 0.978, 0.9948, 0.6516], ["O", 0.8699, 0.8857, 0.8164], ["Ta", 0.3325, 0.1972, 0.6901], ["O", 0.1654, 0.7988, 0.8334], ["O", 0.8339, 0.1762, 0.9646], ["O", 0.3265, 0.8379, 0.9125], ["O", 0.1925, 0.8495, 0.646], ["O", 0.0081, 0.0089, 0.9644], ["O", 0.2998, 0.6913, 0.8654], ["O", 0.8096, 0.4309, 0.7056], ["O", 0.304, 0.327, 0.7872], ["O", 0.6299, 0.5075, 0.9148], ["Ta", 0.5053, 0.445, 0.7802], ["O", 0.8073, 0.6607, 0.6441], ["O", 0.8093, 0.8498, 0.9094], ["Ta", 0.3362, 0.0869, 0.7682], ["O", 0.2615, 0.356, 0.8669], ["O", 0.843, 0.2475, 0.9114], ["Ta", 0.041, 0.1237, 0.7347], ["O", 0.6468, 0.8115, 0.9638], ["Ta", 0.519, 0.6858, 0.6743], ["Ta", 0.2033, 0.4399, 0.7806], ["O", 0.4153, 0.1166, 0.8078], ["Hf", 0.1818, 0.7962, 0.877], ["Ta", 0.5491, 0.1513, 0.839], ["O", 0.4851, 0.9929, 0.6454], ["O", 0.3443, 0.0242, 0.6977], ["Ta", 0.459, 0.816, 0.9336], ["O", 0.8794, 0.0916, 0.8537], ["N", 0.0034, 0.5281, 0.6475], ["Ta", 0.1682, 0.516, 0.6744], ["O", 0.9974, 0.9207, 0.7246], ["O", 0.2477, 0.1488, 0.7394], ["O", 0.1973, 0.6147, 0.783], ["O", 0.6593, 0.8287, 0.6457], ["O", 0.1974, 0.6941, 0.693], ["N", 0.6508, 0.312, 0.9629], ["N", 0.009, 0.3664, 0.6964], ["Ta", 0.4464, 0.7738, 0.8328], ["O", 0.5105, 0.6881, 0.9163], ["O", 0.3431, 0.6882, 0.9645], ["Ta", 0.6733, 0.1704, 0.9378], ["Ta", 0.7329, 0.6898, 0.8219], ["O", 0.5258, 0.2992, 0.7649], ["Ta", 0.9123, 0.3858, 0.7353], ["Ta", 0.6183, 0.0443, 0.7718], ["O", 0.1751, 0.9029, 0.7753], ["Ta", 0.864, 0.5249, 0.8533], ["O", 0.3176, 0.2345, 0.9174], ["O", 0.487, 0.3533, 0.7013], ["O", 0.5198, 0.9982, 0.9637], ["O", 0.9841, 0.0806, 0.7758], ["O", 0.9525, 0.538, 0.76], ["O", 0.7136, 0.3301, 0.8551], ["Hf", 0.1681, 0.032, 0.9392], ["O", 0.9314, 0.714, 0.6904], ["O", 0.501, 0.9687, 0.8536], ["N", 0.1487, 0.3542, 0.6476], ["O", 0.1584, 0.2108, 0.696], ["Ta", 0.6847, 0.6934, 0.9328], ["O", 0.3459, 0.173, 0.9661], ["O", 0.5531, 0.2057, 0.9132], ["Ta", 0.8467, 0.5263, 0.6682], ["O", 0.9893, 0.6307, 0.8857], ["O", 0.0829, 0.3172, 0.8146], ["O", 0.57, 0.4782, 0.8191]]}, "structure_after_r2scan": {"lattice_angstrom": [[9.228, 5.328, 0.0], [-9.228, 5.328, 0.0], [0.0, 0.0, 44.963]], "sites_fractional": [["Si", 0.9981, 0.5028, 0.61], ["Si", 0.1699, 0.8364, 0.61], ["Si", 0.9967, 0.9984, 0.6114], ["Si", 0.1633, 0.3363, 0.61], ["Si", 0.333, 0.6685, 0.608], ["Si", 0.3333, 0.1702, 0.6108], ["Si", 0.4994, 0.5053, 0.6096], ["Si", 0.6659, 0.834, 0.6091], ["Si", 0.4975, 0.0002, 0.6092], ["Si", 0.6664, 0.3392, 0.6097], ["Si", 0.8319, 0.6708, 0.6093], ["Si", 0.8317, 0.1678, 0.6091], ["C", 0.166, 0.6683, 0.5955], ["C", 0.3331, 0.0043, 0.5955], ["C", 0.164, 0.1669, 0.5974], ["C", 0.3314, 0.5008, 0.5953], ["C", 0.5002, 0.835, 0.5951], ["C", 0.4986, 0.3366, 0.5964], ["C", 0.6666, 0.6689, 0.5949], ["C", 0.833, 0.0008, 0.596], ["C", 0.6652, 0.1696, 0.5966], ["C", 0.8329, 0.5042, 0.5955], ["C", 0.0012, 0.8359, 0.5968], ["C", 0.9971, 0.3354, 0.5954], ["Si", 0.1663, 0.6666, 0.5536], ["Si", 0.3331, 0.0009, 0.5538], ["Si", 0.1658, 0.1662, 0.5544], ["Si", 0.3327, 0.4998, 0.5535], ["Si", 0.5001, 0.8334, 0.5534], ["Si", 0.4996, 0.3338, 0.554], ["Si", 0.6666, 0.6668, 0.5534], ["Si", 0.8336, 0.9999, 0.5538], ["Si", 0.6663, 0.1673, 0.5539], ["Si", 0.8334, 0.5008, 0.5536], ["Si", 0.0004, 0.8341, 0.554], ["Si", 0.9995, 0.3339, 0.5537], ["C", 0.1667, 0.5, 0.5396], ["C", 0.3333, 0.8333, 0.5396], ["C", 0.1667, 1.0, 0.5396], ["C", 0.3333, 0.3333, 0.5396], ["C", 0.5, 0.6667, 0.5396], ["C", 0.5, 0.1667, 0.5396], ["C", 0.6667, 0.5, 0.5396], ["C", 0.8333, 0.8333, 0.5396], ["C", 0.6667, 1.0, 0.5396], ["C", 0.8333, 0.3333, 0.5396], ["C", 0.0, 0.6667, 0.5396], ["C", 0.0, 0.1667, 0.5396], ["Si", 0.1667, 0.5, 0.4975], ["Si", 0.3333, 0.8333, 0.4975], ["Si", 0.1667, 1.0, 0.4975], ["Si", 0.3333, 0.3333, 0.4975], ["Si", 0.5, 0.6667, 0.4975], ["Si", 0.5, 0.1667, 0.4975], ["Si", 0.6667, 0.5, 0.4975], ["Si", 0.8333, 0.8333, 0.4975], ["Si", 0.6667, 1.0, 0.4975], ["Si", 0.8333, 0.3333, 0.4975], ["Si", 0.0, 0.6667, 0.4975], ["Si", 0.0, 0.1667, 0.4975], ["C", 0.1667, 0.6667, 0.4835], ["C", 0.3333, 0.0, 0.4835], ["C", 0.1667, 0.1667, 0.4835], ["C", 0.3333, 0.5, 0.4835], ["C", 0.5, 0.8333, 0.4835], ["C", 0.5, 0.3333, 0.4835], ["C", 0.6667, 0.6667, 0.4835], ["C", 0.8333, 0.0, 0.4835], ["C", 0.6667, 0.1667, 0.4835], ["C", 0.8333, 0.5, 0.4835], ["C", 0.0, 0.8333, 0.4835], ["C", 0.0, 0.3333, 0.4835], ["Si", 0.1667, 0.6667, 0.4415], ["Si", 0.3333, 0.0, 0.4415], ["Si", 0.1667, 0.1667, 0.4415], ["Si", 0.3333, 0.5, 0.4415], ["Si", 0.5, 0.8333, 0.4415], ["Si", 0.5, 0.3333, 0.4415], ["Si", 0.6667, 0.6667, 0.4415], ["Si", 0.8333, 0.0, 0.4415], ["Si", 0.6667, 0.1667, 0.4415], ["Si", 0.8333, 0.5, 0.4415], ["Si", 0.0, 0.8333, 0.4415], ["Si", 0.0, 0.3333, 0.4415], ["C", 1.0, 0.5, 0.4276], ["C", 0.1667, 0.8333, 0.4276], ["C", 0.0, 0.0, 0.4276], ["C", 0.1667, 0.3333, 0.4276], ["C", 0.3333, 0.6667, 0.4276], ["C", 0.3333, 0.1667, 0.4276], ["C", 0.5, 0.5, 0.4276], ["C", 0.6667, 0.8333, 0.4276], ["C", 0.5, 1.0, 0.4276], ["C", 0.6667, 0.3333, 0.4276], ["C", 0.8333, 0.6667, 0.4276], ["C", 0.8333, 0.1667, 0.4276], ["Si", 1.0, 0.5, 0.3855], ["Si", 0.1667, 0.8333, 0.3855], ["Si", 0.0, 0.0, 0.3855], ["Si", 0.1667, 0.3333, 0.3855], ["Si", 0.3333, 0.6667, 0.3855], ["Si", 0.3333, 0.1667, 0.3855], ["Si", 0.5, 0.5, 0.3855], ["Si", 0.6667, 0.8333, 0.3855], ["Si", 0.5, 1.0, 0.3855], ["Si", 0.6667, 0.3333, 0.3855], ["Si", 0.8333, 0.6667, 0.3855], ["Si", 0.8333, 0.1667, 0.3855], ["C", 0.1667, 0.6667, 0.3715], ["C", 0.3333, 0.0, 0.3715], ["C", 0.1667, 0.1667, 0.3715], ["C", 0.3333, 0.5, 0.3715], ["C", 0.5, 0.8333, 0.3715], ["C", 0.5, 0.3333, 0.3715], ["C", 0.6667, 0.6667, 0.3715], ["C", 0.8333, 0.0, 0.3715], ["C", 0.6667, 0.1667, 0.3715], ["C", 0.8333, 0.5, 0.3715], ["C", 0.0, 0.8333, 0.3715], ["C", 0.0, 0.3333, 0.3715], ["H", 0.1667, 0.6667, 0.3477], ["H", 0.3333, 0.0, 0.3477], ["H", 0.1667, 0.1667, 0.3477], ["H", 0.3333, 0.5, 0.3477], ["H", 0.5, 0.8333, 0.3477], ["H", 0.5, 0.3333, 0.3477], ["H", 0.6667, 0.6667, 0.3477], ["H", 0.8333, 0.0, 0.3477], ["H", 0.6667, 0.1667, 0.3477], ["H", 0.8333, 0.5, 0.3477], ["H", 0.0, 0.8333, 0.3477], ["H", 0.0, 0.3333, 0.3477], ["Si", 0.002, 0.4929, 0.9969], ["Si", 0.1666, 0.8374, 0.9974], ["Si", 0.9996, 0.9971, 0.0005], ["Si", 0.1675, 0.3298, 0.0003], ["Si", 0.333, 0.666, 0.0004], ["Si", 0.335, 0.1658, 0.0016], ["Si", 0.5011, 0.4954, 1.0], ["Si", 0.6637, 0.8262, 0.0003], ["Si", 0.503, 0.9971, 0.0007], ["Si", 0.6647, 0.3276, 0.0001], ["Si", 0.8317, 0.6656, 0.9991], ["Si", 0.8353, 0.1653, 0.0012], ["C", 0.1642, 0.6659, 0.0115], ["C", 0.3356, 0.9982, 0.0134], ["C", 0.1672, 0.1643, 0.0145], ["C", 0.3345, 0.4985, 0.0131], ["C", 0.5002, 0.8308, 0.0145], ["C", 0.5008, 0.3313, 0.0147], ["C", 0.6657, 0.6625, 0.0143], ["C", 0.8314, 0.9958, 0.0134], ["C", 0.6677, 0.1637, 0.0146], ["C", 0.8352, 0.4976, 0.0113], ["C", 0.9991, 0.8301, 0.0136], ["C", 0.002, 0.3313, 0.0143], ["Si", 0.1652, 0.6665, 0.0549], ["Si", 0.3335, 0.9992, 0.0558], ["Si", 0.1666, 0.1663, 0.0562], ["Si", 0.3337, 0.4997, 0.0557], ["Si", 0.5001, 0.833, 0.0562], ["Si", 0.5002, 0.3332, 0.0563], ["Si", 0.6664, 0.6659, 0.0561], ["Si", 0.8327, 0.999, 0.0558], ["Si", 0.6666, 0.1661, 0.0563], ["Si", 0.8342, 0.4998, 0.0549], ["Si", 0.9999, 0.8323, 0.0556], ["Si", 0.0004, 0.3334, 0.056], ["C", 0.1667, 0.5, 0.0699], ["C", 0.3333, 0.8333, 0.0699], ["C", 0.1667, 1.0, 0.0699], ["C", 0.3333, 0.3333, 0.0699], ["C", 0.5, 0.6667, 0.0699], ["C", 0.5, 0.1667, 0.0699], ["C", 0.6667, 0.5, 0.0699], ["C", 0.8333, 0.8333, 0.0699], ["C", 0.6667, 1.0, 0.0699], ["C", 0.8333, 0.3333, 0.0699], ["C", 0.0, 0.6667, 0.0699], ["C", 0.0, 0.1667, 0.0699], ["Si", 0.1667, 0.5, 0.112], ["Si", 0.3333, 0.8333, 0.112], ["Si", 0.1667, 1.0, 0.112], ["Si", 0.3333, 0.3333, 0.112], ["Si", 0.5, 0.6667, 0.112], ["Si", 0.5, 0.1667, 0.112], ["Si", 0.6667, 0.5, 0.112], ["Si", 0.8333, 0.8333, 0.112], ["Si", 0.6667, 1.0, 0.112], ["Si", 0.8333, 0.3333, 0.112], ["Si", 0.0, 0.6667, 0.112], ["Si", 0.0, 0.1667, 0.112], ["C", 0.1667, 0.6667, 0.126], ["C", 0.3333, 0.0, 0.126], ["C", 0.1667, 0.1667, 0.126], ["C", 0.3333, 0.5, 0.126], ["C", 0.5, 0.8333, 0.126], ["C", 0.5, 0.3333, 0.126], ["C", 0.6667, 0.6667, 0.126], ["C", 0.8333, 0.0, 0.126], ["C", 0.6667, 0.1667, 0.126], ["C", 0.8333, 0.5, 0.126], ["C", 0.0, 0.8333, 0.126], ["C", 0.0, 0.3333, 0.126], ["Si", 0.1667, 0.6667, 0.168], ["Si", 0.3333, 0.0, 0.168], ["Si", 0.1667, 0.1667, 0.168], ["Si", 0.3333, 0.5, 0.168], ["Si", 0.5, 0.8333, 0.168], ["Si", 0.5, 0.3333, 0.168], ["Si", 0.6667, 0.6667, 0.168], ["Si", 0.8333, 0.0, 0.168], ["Si", 0.6667, 0.1667, 0.168], ["Si", 0.8333, 0.5, 0.168], ["Si", 0.0, 0.8333, 0.168], ["Si", 0.0, 0.3333, 0.168], ["C", 1.0, 0.5, 0.1819], ["C", 0.1667, 0.8333, 0.1819], ["C", 0.0, 0.0, 0.1819], ["C", 0.1667, 0.3333, 0.1819], ["C", 0.3333, 0.6667, 0.1819], ["C", 0.3333, 0.1667, 0.1819], ["C", 0.5, 0.5, 0.1819], ["C", 0.6667, 0.8333, 0.1819], ["C", 0.5, 1.0, 0.1819], ["C", 0.6667, 0.3333, 0.1819], ["C", 0.8333, 0.6667, 0.1819], ["C", 0.8333, 0.1667, 0.1819], ["Si", 1.0, 0.5, 0.224], ["Si", 0.1667, 0.8333, 0.224], ["Si", 0.0, 0.0, 0.224], ["Si", 0.1667, 0.3333, 0.224], ["Si", 0.3333, 0.6667, 0.224], ["Si", 0.3333, 0.1667, 0.224], ["Si", 0.5, 0.5, 0.224], ["Si", 0.6667, 0.8333, 0.224], ["Si", 0.5, 1.0, 0.224], ["Si", 0.6667, 0.3333, 0.224], ["Si", 0.8333, 0.6667, 0.224], ["Si", 0.8333, 0.1667, 0.224], ["C", 0.1667, 0.6667, 0.238], ["C", 0.3333, 0.0, 0.238], ["C", 0.1667, 0.1667, 0.238], ["C", 0.3333, 0.5, 0.238], ["C", 0.5, 0.8333, 0.238], ["C", 0.5, 0.3333, 0.238], ["C", 0.6667, 0.6667, 0.238], ["C", 0.8333, 0.0, 0.238], ["C", 0.6667, 0.1667, 0.238], ["C", 0.8333, 0.5, 0.238], ["C", 0.0, 0.8333, 0.238], ["C", 0.0, 0.3333, 0.238], ["H", 0.1667, 0.6667, 0.2618], ["H", 0.3333, 0.0, 0.2618], ["H", 0.1667, 0.1667, 0.2618], ["H", 0.3333, 0.5, 0.2618], ["H", 0.5, 0.8333, 0.2618], ["H", 0.5, 0.3333, 0.2618], ["H", 0.6667, 0.6667, 0.2618], ["H", 0.8333, 0.0, 0.2618], ["H", 0.6667, 0.1667, 0.2618], ["H", 0.8333, 0.5, 0.2618], ["H", 0.0, 0.8333, 0.2618], ["H", 0.0, 0.3333, 0.2618], ["O", 0.6056, 0.7066, 0.8411], ["O", 0.1726, 0.873, 0.9616], ["Ta", 0.5051, 0.3227, 0.9349], ["Ta", 0.0372, 0.3315, 0.9342], ["Ta", 0.9841, 0.1814, 0.6726], ["Hf", 0.2642, 0.1377, 0.868], ["O", 0.1347, 0.0541, 0.8313], ["Ta", 0.5953, 0.6853, 0.744], ["O", 0.645, 0.977, 0.9169], ["O", 0.1319, 0.4309, 0.9013], ["O", 0.4106, 0.5198, 0.7554], ["Ta", 0.8779, 0.8256, 0.6847], ["O", 0.8826, 0.5918, 0.8115], ["O", 0.0104, 0.4667, 0.9604], ["O", 0.4823, 0.8176, 0.7976], ["O", 0.8378, 0.1606, 0.6456], ["O", 0.7688, 0.5959, 0.8575], ["O", 0.0298, 0.4876, 0.8318], ["N", 0.8843, 0.0269, 0.7043], ["O", 0.1659, 0.3276, 0.9638], ["Ta", 0.9791, 0.0611, 0.8169], ["O", 0.512, 0.4835, 0.9631], ["O", 0.7203, 0.0861, 0.8099], ["N", 0.0666, 0.2955, 0.7495], ["O", 0.4372, 0.1438, 0.8531], ["N", 0.6819, 0.6222, 0.7719], ["O", 0.4864, 0.825, 0.6907], ["O", 0.3311, 0.5304, 0.8217], ["O", 0.666, 0.8784, 0.755], ["O", 0.3367, 0.1786, 0.6475], ["Hf", 0.0902, 0.6638, 0.7942], ["O", 0.3352, 0.6709, 0.6451], ["O", 0.3465, 0.5358, 0.6934], ["Hf", 0.8457, 0.0299, 0.8976], ["O", 0.8133, 0.6725, 0.9628], ["O", 0.6781, 0.3646, 0.646], ["Hf", 0.1758, 0.4356, 0.8535], ["O", 0.0335, 0.1429, 0.9175], ["O", 0.5022, 0.5283, 0.6455], ["N", 0.6727, 0.7105, 0.7033], ["O", 0.7506, 0.1743, 0.7527], ["O", 0.1585, 0.944, 0.8937], ["O", 0.4545, 0.9725, 0.7466], ["Ta", 0.3399, 0.861, 0.6743], ["O", 0.9815, 0.9895, 0.6494], ["O", 0.8555, 0.8518, 0.8154], ["Ta", 0.337, 0.1858, 0.6899], ["O", 0.1767, 0.7801, 0.834], ["O", 0.837, 0.1754, 0.9645], ["O", 0.3361, 0.8246, 0.9108], ["O", 0.1877, 0.841, 0.646], ["O", 0.007, 0.0009, 0.9646], ["O", 0.2958, 0.6549, 0.8653], ["O", 0.8032, 0.3822, 0.7048], ["O", 0.3025, 0.2939, 0.7868], ["O", 0.6288, 0.4963, 0.9141], ["Ta", 0.5012, 0.4074, 0.7778], ["O", 0.8317, 0.6758, 0.6465], ["O", 0.8127, 0.8324, 0.9099], ["Ta", 0.3459, 0.0424, 0.764], ["O", 0.2515, 0.3101, 0.8638], ["O", 0.8474, 0.235, 0.9112], ["Ta", 0.0406, 0.081, 0.7323], ["O", 0.6448, 0.8031, 0.9636], ["Ta", 0.5183, 0.6768, 0.6736], ["Ta", 0.1995, 0.4017, 0.7796], ["O", 0.4776, 0.0646, 0.8], ["Hf", 0.1845, 0.7682, 0.8769], ["Ta", 0.5819, 0.109, 0.8372], ["O", 0.4836, 0.9844, 0.6449], ["O", 0.3552, 0.0166, 0.6964], ["Ta", 0.4648, 0.8061, 0.9341], ["O", 0.8941, 0.0663, 0.8559], ["N", 0.995, 0.5107, 0.6488], ["Ta", 0.1662, 0.5039, 0.6751], ["O", 0.0274, 0.9066, 0.7137], ["O", 0.2528, 0.1111, 0.7383], ["O", 0.2094, 0.5851, 0.7802], ["O", 0.6621, 0.8222, 0.6456], ["O", 0.1946, 0.6829, 0.6929], ["N", 0.6441, 0.299, 0.9622], ["N", 0.0156, 0.3466, 0.697], ["Ta", 0.4496, 0.7302, 0.8343], ["O", 0.5119, 0.6772, 0.9161], ["O", 0.3413, 0.6812, 0.9643], ["Ta", 0.6751, 0.1613, 0.9369], ["Ta", 0.7321, 0.6511, 0.819], ["O", 0.5174, 0.2572, 0.763], ["Ta", 0.9076, 0.345, 0.736], ["Ta", 0.6141, 0.0056, 0.7736], ["O", 0.1872, 0.8672, 0.7761], ["Ta", 0.8724, 0.4952, 0.851], ["O", 0.3265, 0.2126, 0.9125], ["O", 0.4899, 0.3434, 0.702], ["O", 0.5217, 0.9922, 0.9632], ["O", 0.9859, 0.041, 0.774], ["O", 0.9547, 0.4996, 0.76], ["O", 0.7381, 0.293, 0.8525], ["Hf", 0.1619, 0.0276, 0.937], ["O", 0.892, 0.662, 0.6966], ["O", 0.5248, 0.9312, 0.8549], ["N", 0.1475, 0.3421, 0.6478], ["O", 0.1621, 0.1963, 0.6967], ["Ta", 0.683, 0.6778, 0.9335], ["O", 0.3373, 0.1733, 0.9646], ["O", 0.5651, 0.2045, 0.911], ["Ta", 0.8351, 0.498, 0.6706], ["O", 0.9948, 0.593, 0.8838], ["O", 0.0749, 0.2807, 0.8136], ["O", 0.5701, 0.4409, 0.8164]]}, "definitions": "The barrier for holes is the channel's valence edge less the insulator's, and that for electrons is the insulator's conduction edge less the channel's. By our own rule, the glass's valence edge passes over one filled level for every 20 anions, which in oxides usually puts it 0.2 to 0.7 eV under the highest, and with nitrogen can put it further. Its conduction edge passes over up to as many empty levels that are spread over fewer than ten atoms.", "run_times": ["r²SCAN and HSE06 on the channel's crystal (8 atoms): 8 s on 16 vCPUs (Intel Xeon).", "melt, quench and vibrations of the glass with PET-MAD, 6 runs (99 atoms): 874 to 940 s each on 4 vCPUs (Intel Xeon).", "r²SCAN relaxation of the glass in the DFT code, 6 runs (99 atoms): 133 to 1,050 s each on 16 vCPUs (AMD EPYC, Intel Xeon).", "levels of the glass in the DFT code, once with HSE06 and twice with dielectric-dependent PBE0, 6 runs (99 atoms): 275 to 479 s each on 16 vCPUs (AMD EPYC, Intel Xeon).", "melt and quench of the insulator on the channel with PET-MAD, 10 runs (278 atoms): 1,269 to 2,013 s each on 16 vCPUs (AMD EPYC).", "r²SCAN relaxation of the stack in the DFT code, 10 runs (374 atoms): 279 to 721 s each on 16 vCPUs (AMD EPYC, Intel Xeon)."]}